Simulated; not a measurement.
{"step": "CHCHC* → CHC* + CH*", "face": "Co(0001)", "about": "Part of a network of reactions for the thermal atomic layer deposition of Co on itself. The slab was cut from the crystal at rev-vdW-DF2's lattice (a = 2.478, c = 4.003 Å), and is 6.0 Å thick, with its lowest 50% of atoms held. It's a magnet in rev-vdW-DF2, with up to 1.7 μB on an atom, and the learned potentials that proposed its structures take no spin. In rev-vdW-DF2's tests of this slab with Cl, CO and an adatom, a finer k-mesh than the energies' moved an energy of adsorption by up to 0.02 eV (1.2%), a wider cell (where the site was the same) by 0.01 eV (0.7%), and more held layers by 0.02 eV (0.9%), where the percentages are of those energies' mean size. r²SCAN+rVV10 makes the clean slab a stronger magnet than rev-vdW-DF2 does (1.80 μB an atom against 1.67), and can stand apart on it: counted from CH₄ and H₂, it puts a C atom 0.67 eV higher, against at most 0.13 on the pure metals without spin.", "method": "Plane-wave PAW DFT in our DFT code. rev-vdW-DF2 made the structures and vibrations, from starts that learned potentials proposed, and r²SCAN+rVV10, optB88-vdW and RPBE are single points on those structures. optB88-vdW is close kin to rev-vdW-DF2, so their agreement shows little, and RPBE has no dispersion, so it binds large fragments too weakly. A star marks what is adsorbed. Each fragment is alone in its cell on a clean face, where a film that grows is crowded and rough. Energies are electronic, with no zero-point energy unless they say so. The slab is Co64, with its lowest 32 atoms held, in a cell of 0.85 nm² by 22.5 Å, with a dipole correction. Its k-mesh is 2×2 shifted for structures and 3×3 shifted for energies, which are extrapolated from a Gaussian smearing of 0.2 eV. Each energy had a search for lower electronic states. rev-vdW-DF2's also tested for a magnet, and the other methods have spin only where it found one. Wavenumbers are with the slab held still, so by the reduced mass the stretch of a bond to one of its atoms is too low, by up to about half where that atom is much the lighter. Reactants and products are each at their lowest found, and apart, from runs that aren't among those timed here. Atoms count as bonded within 1.22 times the sum of their covalent radii plus 0.1 Å, and hollows of different stacking aren't told apart.", "search": "The learned potential PET-MAD began 18 scans and 40 guesses with the bonds half made, and refined the lowest, which it also tried at 24 other places. Another learned potential climbed from 32 copies of the lowest tops. DFT tried 3 of the lowest paths, and a lower one may exist. Moves between sites and conformers are taken to be faster than the step. One calculator jumped between all these structures, which is the likely cause of any warning on its trajectory's energy.", "known_errors": ["Against 15 barriers of small molecules on Ru, Rh, Ir and NiAl, derived from measurements (three are those of functionals that match molecular beams, one of them RPBE), the mean absolute error was 0.41 eV (46% of the mean size) in rev-vdW-DF2, 0.50 (55%) in r²SCAN+rVV10, 0.35 (39%) in optB88-vdW and 0.16 (18%) in RPBE. On average rev-vdW-DF2 put the 7 from the gas 0.56 eV (77%) too low, the 5 splittings on the surface 0.29 eV (31%) too low and the 3 recombinations 0.28 eV (22%) too high. In rev-vdW-DF2, 29 differences between them of over 0.2 eV (0.87 on average) were 58% off, and 86% had the right sign. So rev-vdW-DF2 missed our pass mark (0.2 eV and 25%, with differences under 50% off and 85% right in sign). RPBE met it. Trends between faces are barely tested. No measured case had a halogen, a precursor or a large ligand, or was on Mo or a silicide.", "A random 162 steps were searched again on PET-MAD alone, about three times as hard and from another seed. In rev-vdW-DF2 its top was over 0.1 eV lower (about 14% of a typical barrier) in 24, and that much higher in 11. Only 10 of the lower ones were converged saddles that lead to the products, and those were at most 0.5 eV lower.", "As a test of the program alone, VASP made r²SCAN+rVV10 single points on the same structures for 1099 steps of smaller fragments without spin. Its barriers differed from our DFT code's by a mean 0.004 eV (0.6% of their mean size), and by at most 0.03."], "outcome": "The top is a saddle that was converged on DFT's forces, with a negative curvature along its mode. DFT relaxations from its two sides gave the structures before and after it. Those could stop at 0.05 eV/Å, so either may be a shelf and no true minimum.", "top_above_the_reactants_eV": {"rev-vdW-DF2": 0.83, "r²SCAN+rVV10": 0.93, "optB88-vdW": 0.88, "RPBE": 0.91, "range": "0.10 eV, 11% of their mean size (0.10 eV without RPBE)"}, "reaction_energy_eV": {"rev-vdW-DF2": -0.07, "r²SCAN+rVV10": -0.01, "optB88-vdW": -0.05, "RPBE": -0.01, "range": "0.06 eV, of values near zero (0.06 eV without RPBE)", "signs": "too near zero to tell"}, "rates": {"about": "By transition-state theory, at kT/h over the highest in free energy of the top and the two sides, with no tunnelling, diffusion or count of equivalent paths. Where two fragments meet, a constant is per site, and is to be multiplied by both coverages. The adsorbate's atoms vibrate harmonically on a rigid slab, with imaginary modes and those under 50 cm⁻¹ raised to that, which understates the entropy of what is loosely bound.", "°C": [200, 300, 400], "forward": {"rev-vdW-DF2_zero_point_change_to_the_top_eV": -0.07, "rev-vdW-DF2_prefactor_over_the_top_at_300_°C_per_s": "9.9e+12", "log10_rate_constant_per_s": {"rev-vdW-DF2": [4.9, 6.4, 7.4], "r²SCAN+rVV10": [3.8, 5.4, 6.6], "optB88-vdW": [4.4, 5.9, 7.1], "RPBE": [4.1, 5.7, 6.8], "range": [1.1, 1.0, 0.8], "range_without_RPBE": [1.1, 1.0, 0.8]}}, "backward": {"rev-vdW-DF2_zero_point_change_to_the_top_eV": 0.01, "rev-vdW-DF2_prefactor_over_the_top_at_300_°C_per_s": "6.5e+12", "log10_rate_constant_per_s": {"rev-vdW-DF2": [3.2, 4.9, 6.1], "r²SCAN+rVV10": [2.7, 4.5, 5.7], "optB88-vdW": [2.8, 4.6, 5.8], "RPBE": [3.0, 4.7, 5.9], "range": [0.5, 0.4, 0.4], "range_without_RPBE": [0.5, 0.4, 0.4]}}}, "in_rev-vdW-DF2": {"apart": {"CHCHC*": "C to 3 Co (×2); C to 1 Co", "CH*": "C to 3 Co", "CHC*": "C to 3 Co (×2)"}, "along_the_path": {"before": {"eV_against_the_top_on_the_structures_mesh": -0.51, "parting_C2–C4_Å": 1.46, "bonded": "C to 3 Co (×2); C to 1 Co"}, "top": {"eV_against_the_top_on_the_structures_mesh": 0.0, "parting_C2–C4_Å": 2.0, "bonded": "C to 3 Co (×3)"}, "after": {"eV_against_the_top_on_the_structures_mesh": -0.08, "parting_C2–C4_Å": 2.45, "bonded": "C to 3 Co (×2); C to 2 Co"}}, "at_the_top": {"bonds_to_the_slab_Å": {"C1–Co(s)": [1.79, 1.93, 1.95], "C2–Co(s)": [2.04, 2.13, 2.21], "C4–Co(s)": [1.82, 1.9, 1.97]}, "own_bonds_Å": {"C1–C2": 1.38, "C2–H3": 1.09, "C4–H5": 1.1}, "bader_charge_e": -1.15, "bader_charges_e": {"C1": -0.53, "C2": -0.28, "H3": 0.1, "C4": -0.52, "H5": 0.07}, "work_function_eV": {"clean": 5.21, "with_it": 4.74}, "d_band_centre_of_the_bonded_atoms_when_clean_eV": -1.39, "moment_of_the_cell_μB": {"clean": 106.89, "with_it": 103.51}, "largest_move_of_a_slab_atom_Å": 0.21, "wavenumbers_cm-1": "117i 255 284 355 381 439 491 556 704 783 884 995 1272 2998 3064", "structure_Å": "C1 0.00 0.00 1.19; C2 0.09 -1.32 1.60; H3 0.26 -1.68 2.62; C4 -1.51 -2.48 1.29; H5 -1.72 -2.65 2.35; Co(s) 1.25 -0.85 0.00; Co(s) -0.11 1.38 0.05; Co(s) -1.44 -0.85 0.18; Co(s) -0.06 -2.97 0.15; Co(s) -2.67 -3.01 -0.02"}}, "run_times": ["a search for a fragment's poses with the learned potential PET-MAD (69 atoms): 220 s on 16 vCPUs (AMD EPYC).", "a search for a step's saddles with the learned potential PET-MAD (69 atoms): 302 s on 16 vCPUs (AMD EPYC).", "rev-vdW-DF2 search for a saddle and its ends in our DFT code, with the learned potential PET-MAD choosing the steps, 2 runs (69 atoms): 468 to 2,008 s each on 16 vCPUs (AMD EPYC, Intel Xeon).", "rev-vdW-DF2 relaxation of a slab in our DFT code (64 atoms): 82 s on 16 vCPUs (Intel Xeon).", "rev-vdW-DF2 single point on a slab in our DFT code, with a search for lower electronic states, 3 runs (64 to 69 atoms): 138 to 294 s each on 16 vCPUs (AMD EPYC, Intel Xeon).", "r²SCAN+rVV10 single point on a slab in our DFT code, with a search for lower electronic states, 2 runs (64 to 69 atoms): 241 to 340 s each on 16 vCPUs (AMD EPYC).", "optB88-vdW single point on a slab in our DFT code, with a search for lower electronic states, 2 runs (64 to 69 atoms): 185 to 277 s each on 16 vCPUs (AMD EPYC, Intel Xeon).", "RPBE single point on a slab in our DFT code, with a search for lower electronic states, 2 runs (64 to 69 atoms): 124 to 409 s each on 16 vCPUs (AMD EPYC, Intel Xeon).", "searches for saddles and their ends with a learned potential, and not DFT (69 atoms): 14 s on one shared H100.", "rev-vdW-DF2 force constants of an adsorbate by finite differences in our DFT code (69 atoms): 642 s on 16 vCPUs (AMD EPYC)."]}